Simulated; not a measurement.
{"formula": "K3SbSe4", "space_group": "R3c", "property": "band gap under pressure", "method": {"name": "r²SCAN+rVV10, from cells of slightly less and more volume with the shape and atoms relaxed, at 0 K", "program": "dft", "known_error": "In our tests of r²SCAN on nine mostly stiff crystals without moments, the gap's dE/d ln V was on average 1.0 eV from the measured one and its dE/dP 7 meV per GPa, though a soft crystal's error per GPa can be many times that."}, "notes": ["The slopes leave out spin–orbit coupling, which can change them.", "The remaining notes are on the crystal's structure and ground state.", "The gap in r²SCAN+rVV10 is typically 20 to 30% too narrow, by our tests."], "caution": "Some of these results are doubtful; see the notes after them.", "values": {"gap_slope_with_pressure_meV_per_GPa": -56.4, "gap_slope_with_log_volume_eV": 0.97, "least_direct_gap_slope_with_log_volume_eV": 0.97, "hydrostatic_bulk_modulus_GPa": 17.2}, "structure": {"cell": {"a": 11.426, "c": 13.335}, "sites": [["K", "18b", 0.0058, 0.4723, 0], ["Sb", "6a", 0, 0, 0.0069], ["Se", "6a", 0, 0, 0.3202], ["Se", "18b", 0.0951, 0.5296, 0.735]], "relaxed_in": "r²SCAN+rVV10", "starting_structure": "a measured one from the Crystallography Open Database"}, "ground_state": {"method": "r²SCAN+rVV10", "program": "dft", "energy_above_hull_meV_per_atom": 0, "band_gap_eV": 1.76, "band_gap_with_spin_orbit_eV": 1.71, "magnetic_order": "none"}, "notes_on_the_results": {"notes": ["With 2% less and more volume (steps of 0.02 in ln V), and the shape and atoms relaxed, the pressure changes by +0.36 and −0.33 GPa, which is a bulk modulus of 17.2 GPa. Each 1% of volume changes a by 0.41% and c by 0.19%.", "The r²SCAN+rVV10 gap changes by −20 meV when squeezed and by +19 meV when stretched, so dE/d ln V is 0.97 eV and dE/dP is −56.4 meV per GPa.", "The gap stays direct, so the least direct gap has nearly the same slope.", "A slope of under 1 eV in the volume is within the method's error, so even its sign is unsure."]}, "run_times": {"this_property": ["r²SCAN+rVV10 relaxation in a fixed cell, 7 runs (16 atoms, 108 k-points): from 15 s (1 step) to 34 s (5 steps) on 16 vCPUs (AMD EPYC), summing to 2.8 min.", "r²SCAN+rVV10 single point with band energies, 3 runs (16 atoms, 3×3×3 k-mesh, bands at 24 k-points): 10 to 13 s each on 16 vCPUs (AMD EPYC), summing to 36 s.", "Together these used 54 vCPU-minutes."]}}